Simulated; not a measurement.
{"formula": "BaTe", "space_group": "Pm-3m", "property": "surface energy and band edges", "of": {"face": "(1 0 0)", "termination": "half a plane of Te, with Ba at 2.11 Å beneath it as cut"}, "method": {"name": "r²SCAN+rVV10 on a slab, with HSE06 for the band edges that are marked so", "program": "dft", "known_error": "In our tests on ten faces, ionisation energies were on average 0.4 eV off in HSE06 and 0.8 in r²SCAN, and up to 1.1 and 1.7 too low (MgO), and seven faces' affinities 0.3 and 0.4 eV off on average, and up to 0.9 and 1.2; the surface energy is untested."}, "notes": ["The cut leaves half of one plane on each side, and a face that ends in a whole plane can have very different values.", "The cut breaks 22.6 Ba–Te (3.65 Å) bonds per nm², for the two new faces together.", "The slab is bare and stoichiometric. A learned potential (PET-OMat) chose its cut and starting positions, from which r²SCAN+rVV10 relaxed it, with its middle held. A reconstruction may have been missed.", "The values leave out spin–orbit coupling.", "The remaining notes are on the crystal's structure and ground state.", "A real form can lie above another if it is made at high pressure or temperature. DFT can also misrank two forms, as r²SCAN puts rutile above anatase, and hcp Co above bcc.", "Without spin–orbit coupling, a narrow gap in r²SCAN+rVV10 of a compound of Sb, Te, Hg or Tl can be too wide as well as too narrow."], "structure": {"cell": {"a": 4.211}, "sites": [["Ba", "1a", 0, 0, 0], ["Te", "1b", 0.5, 0.5, 0.5]], "relaxed_in": "r²SCAN+rVV10", "starting_structure": "a calculated one from the Materials Project", "slab": {"atoms": 24, "thickness_A": 25.3, "surface_cell": {"a": 5.95, "b": 5.95, "gamma": 90.0}}}, "values": {"surface_energy_J_per_m2": 0.69, "ionisation_energy_eV": 5.78, "electron_affinity_eV": 4.67, "ionisation_energy_hse06_eV": 5.95, "electron_affinity_hse06_eV": 4.5, "gap_at_face_eV": 1.11, "tensile_surface_stress_averaged_over_directions_N_per_m": -0.4, "outer_atoms_move_out_from_slab_middle_A": {"Te": -0.33}}, "measured": ["Measured on BaTe (cubic, Fm-3m): electron affinity 1.43 eV (298 K).", "Measured on BaTe (cubic, Fm-3m): ionisation energy 4.8 eV (298 K, photoelectric threshold)."], "ground_state": {"method": "r²SCAN+rVV10", "program": "dft", "energy_above_hull_meV_per_atom": 140, "magnetic_order": "none"}, "notes_on_the_results": {"notes": ["The remaining notes are on the crystal's structure and ground state.", "The crystal lies 140 meV per atom above another structure of this formula, a measured one (COD 9008602) in space group Fm-3m."]}, "run_times": {"this_property": ["The learned potential PET-OMat, first guess at the structure, which DFT may not use (2 atoms): 10 s on 4 vCPUs (AMD EPYC).", "The learned potential PET-OMat, screening and relaxations of candidate slabs, 3 runs (at most 128 atoms): from 19 s (1 face) to 55 s (8 faces) on 16 vCPUs, summing to 96 s.", "r²SCAN+rVV10 relaxation in a fixed cell (28 atoms, 6 k-points, cell with vacuum, 4 steps): 96 s on 4 vCPUs (Intel Xeon Platinum 8259CL).", "r²SCAN+rVV10 single point, 3 runs: from 6 s (2 atoms, 198 k-points) to 38 s (28 atoms, 9 k-points, cell with vacuum) on 4 vCPUs (Intel Xeon), summing to 56 s.", "r²SCAN+rVV10 relaxation in a fixed cell, 6 runs (cell with vacuum): from 10 s (14 atoms, 24 k-points, 2 steps) to 2.5 min (76 atoms, 3 k-points, 10 steps) on 16 vCPUs (AMD EPYC), summing to 4.4 min.", "r²SCAN+rVV10 relaxation in a fixed cell (10 atoms, 12 k-points, cell with vacuum, 5 steps): 19 s on 4 vCPUs (AMD EPYC).", "r²SCAN+rVV10 single point, 4 runs (cell with vacuum): from 11 s (28 atoms, 4 k-points) to 65 s (76 atoms, 6 k-points) on 16 vCPUs (AMD EPYC), summing to 2.4 min.", "r²SCAN+rVV10 single point, 8 runs: from 7 s (4 atoms, 96 k-points) to 42 s (24 atoms, 16 k-points, cell with vacuum) on 4 vCPUs (AMD EPYC), summing to 2.4 min.", "r²SCAN+rVV10 single point with band energies, 4 runs (cell with vacuum): from 17 s (14 atoms, 35 k-points, bands at 33 k-points) to 3.1 min (76 atoms, 6 k-points, bands at 11 k-points) on 16 vCPUs, summing to 5.6 min.", "r²SCAN+rVV10 single point with band energies, 2 runs (2 atoms, bands at 1 k-point): 4 s (256 k-points) and 4 s (5×5×5 k-mesh) on 4 vCPUs (AMD EPYC).", "HSE06 single point (2 atoms, 256 k-points): 12 s on 16 vCPUs (AMD EPYC).", "HSE06 single point, 3 runs (cell with vacuum): from 17 s (10 atoms, 12 k-points) to 45 s (28 atoms, 4 k-points) on 16 vCPUs (AMD EPYC), summing to 88 s.", "Together these used 4.5 vCPU-hours.", "These runs were for 4 cuts of its faces together."]}}